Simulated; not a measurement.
{"formula": "Mn2Al3Si3O11(OH)3", "space_group": "P2_1/m", "property": "the elastic constants, and the bulk, shear and Young's moduli, in a hybrid", "method": {"name": "small strains in a hybrid, starting from the crystal as relaxed in HSEsol", "program": "dft", "run_in": "HSEsol", "as_run": ["The DFT code strained the relaxed crystal in HSEsol. Its stresses aren't corrected for its coarse k-mesh, since we make no such correction for a magnetic insulator."], "in_general": "The crystal is strained slightly along each independent direction, in the hybrid that relaxed it and its own magnetic order. Each cell's atoms are relaxed on a coarse k-mesh, and r²SCAN's change of stress on a fine one corrects for that, except in a magnetic or correlated insulator, or where a strain nearly closes r²SCAN's gap. The moduli are Hill's means at 0 K. The DFT code relaxes the crystal and each strained cell's atoms, and gives the stresses. Our own scripts combine them and fit the constants.", "caveats": ["This is ideal sursassite. The mineral also holds some Ca, Mg and Fe."]}, "notes": ["The DFT code strained the relaxed crystal in HSEsol. Its stresses aren't corrected for its coarse k-mesh, since we make no such correction for a magnetic insulator."], "structure": {"cell": {"a": 8.585, "b": 5.712, "c": 9.597, "beta": 109.19}, "sites": [["Mn", "2e", 0.2465, 0.25, 0.3285], ["Mn", "2e", 0.3346, 0.25, 0.6876], ["Al", "2a", 0, 0, 0], ["Al", "2b", 0.5, 0, 0], ["Al", "2c", 0, 0, 0.5], ["H", "2e", 0.0565, 0.25, 0.7351], ["H", "2e", 0.2102, 0.25, 0.9703], ["H", "2e", 0.4473, 0.25, 0.1779], ["Si", "2e", 0.6561, 0.25, 0.4878], ["Si", "2e", 0.7074, 0.25, 0.8062], ["Si", "2e", 0.8065, 0.25, 0.1941], ["O", "2e", 0.0595, 0.25, 0.632], ["O", "2e", 0.0892, 0.25, 0.9237], ["O", "2e", 0.4115, 0.25, 0.0674], ["O", "2e", 0.4926, 0.25, 0.3495], ["O", "2e", 0.5721, 0.25, 0.8937], ["O", "2e", 0.5897, 0.25, 0.6318], ["O", "2e", 0.911, 0.25, 0.0807], ["O", "2e", 0.9504, 0.25, 0.3603], ["O", "4f", 0.1845, 0.5153, 0.1693], ["O", "4f", 0.2286, 0.513, 0.5004], ["O", "4f", 0.3094, 0.5215, 0.8316]], "relaxed_in": "HSEsol", "starting_structure": "a measured one from the Crystallography Open Database"}, "values": {"bulk_modulus_in_GPa": 150, "shear_modulus_in_GPa": 86, "Young's_modulus_in_GPa": 217}, "notes_on_the_results": {"notes": ["Elastic constants in GPa (atoms relaxed under strains of about 1%, x along a and y in the plane of a and b): C₁₁ = 237, C₁₂ = 97.7, C₁₃ = 89.2, C₂₂ = 308, C₂₃ = 74.3, C₃₃ = 296, C₄₄ = 69.6, C₅₅ = 86.6, C₆₆ = 94.6, C₁₅ = 24.1, C₂₅ = 16.2, C₃₅ = −1.5, C₄₆ = 16.3.", "A polycrystal, by Hill's mean: bulk modulus 150 GPa, shear modulus 86.3 GPa, Young's modulus 217 GPa, Poisson's ratio 0.26."]}, "run_times": {"this_calculation": ["HSEsol relaxation in a fixed cell for the elastic constants, 9 runs (50 atoms, 12 k-points, spin-polarised): from 21 min (4 steps) to 95 min (10 steps) on 16 vCPUs, summing to 7.6 h."]}}